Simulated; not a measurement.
{"formula": "LiTlMoCl6", "space_group": "C2", "property": "effective masses", "method": {"name": "r²SCAN+U+rVV10 without spin–orbit coupling or phonons, as the bare bands' conductivity masses, averaged over each edge's carriers at 300 K", "program": "The DFT code and BoltzTraP2 26.3.1", "known_error": "We have no test on magnets, whose masses depend strongly on the functional and the U."}, "notes": ["A carrier's mass is the harmonic mean over directions.", "The distance to the next band is the least at one k-point, among the states within 0.1 eV of the edge.", "A density-of-states mass is that of one band with both spins which would hold as many carriers.", "Spin–orbit coupling on its heavy atoms can change the masses markedly.", "The moments are held in their order, which a real crystal may have lost at 300 K. Another order, even of nearly the same energy, can halve or double a heavy mass.", "These masses can depend strongly on the U, and with the same U two codes differed by a quarter in one of our tests. Real carriers in such a crystal may hop as small polarons, which are left out.", "Coordinates of k are in the reciprocal axes of the conventional cell.", "The remaining notes are on the crystal's structure and ground state.", "r²SCAN+U+rVV10 can choose the wrong magnetic order, or give one to a crystal that really has none.", "With a U, an order of the d orbitals can distort a crystal far more than it really does."], "caution": "The crystal's structure or ground state is in some doubt; see the notes after the results.", "values": {"electron_mass_mₑ": 2.1, "electron_masses_by_direction_mₑ": {"at 8° from [101]": 0.86, "at 10° from [10−1]": 5.3, "along b": 15}, "electron_density_of_states_mass_mₑ": 2.0, "effective_density_of_conduction_states_at_300_K_per_cm3": 7.1e+19, "conduction_bottom_at": "zone-boundary point k = (0, 1, 0.5)", "distance_to_the_next_conduction_band_of_its_spin_eV": 2.13, "distance_to_the_conduction_bottom_of_the_other_spin_eV": 1.3, "hole_mass_mₑ": 1.4, "hole_masses_by_direction_mₑ": {"at 7° from the normal to the ab plane": 0.84, "at 7° from a": 1.4, "along b": 4.8}, "hole_density_of_states_mass_mₑ": 1.6, "effective_density_of_valence_states_at_300_K_per_cm3": 5e+19, "valence_top_at": "zone-boundary point k = (0.5, 0.5, 0)", "distance_to_the_next_valence_band_of_its_spin_eV": 0.38, "distance_to_the_valence_top_of_the_other_spin_eV": 0.14}, "structure": {"cell": {"a": 6.485, "b": 11.06, "c": 6.738, "beta": 91.35}, "sites": [["Li", "2a", 0, 0, 0], ["Tl", "2b", 0, 0.324, 0.5], ["Mo", "2a", 0, 0.6593, 0], ["Cl", "4c", 0.1279, 0.8231, 0.2048], ["Cl", "4c", 0.179, 0.5218, 0.2102], ["Cl", "4c", 0.1986, 0.1472, 0.2072]], "relaxed_in": "r²SCAN+U+rVV10 (U = 2.7 eV on Mo)", "starting_structure": "a calculated one from the Alexandria database"}, "ground_state": {"method": "r²SCAN+U+rVV10", "program": "dft", "energy_above_hull_meV_per_atom": 65, "magnetic_order": "ferromagnetic", "kind_of_order_is_decided_in_this_method": false}, "notes_on_the_results": {"notes": ["The remaining notes are on the crystal's structure and ground state.", "The crystal's relaxation began in space group P312 with 9 atoms in the primitive cell, and didn't keep that symmetry.", "The magnetic order is undecided, since the lowest states are too close to rank with confidence.", "The gap depends on the order: in r²SCAN+U+rVV10 and on the same k-points, another state, with opposed spins and no net moment, has a gap that is 0.23 eV wider.", "The gap in r²SCAN+U+rVV10 may be too narrow, but a U on Mo or W can also open a gap in a crystal that is really a metal."]}, "run_times": {"this_property": ["r²SCAN+U+rVV10 single point with band energies, 5 runs (9 atoms, 192 k-points, spin-polarised): from 33 s (bands at 72 k-points) to 71 s (bands at 320 k-points) on 16 vCPUs (Intel Xeon), summing to 4.0 min.", "BoltzTraP2, band interpolation and Boltzmann transport (9 atoms, 4 bands, 587 irreducible k-points): 8 s on 4 vCPUs (AMD EPYC).", "Together these used 65 vCPU-minutes."]}}